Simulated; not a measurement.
{"formula": "Fe5Co6Zn", "space_group": "Immm", "property": "Bader charges", "method": {"name": "r²SCAN, with Bader's analysis of the density", "program": "our DFT code", "known_error": "In our tests on over 100 crystals, our DFT code's and VASP's mean charges of an element differed by 0.01 e in the median, and by about 0.3 e at most, in perchlorates, where our DFT code's match a calculation with all the electrons."}, "notes": ["A Bader charge is not an oxidation state: in a salt it's usually smaller, and in an alloy it also counts how the atoms share the space.", "Our own script averages the atoms' charges, and gives any maximum of the density on a bond between two like atoms of a non-metal or metalloid to those atoms.", "Electrons between the atoms, as in an electride, count as an atom's unless the density has a maximum there.", "The remaining notes are on the crystal's structure and ground state.", "r²SCAN puts the magnetic metals Cr, Fe and Co too low in energy beside many of their compounds, so one that has been made can seem unstable, most of all where that element is among its competing phases.", "r²SCAN can give a metal moments that are too large, or that the real one lacks, and can choose the wrong order."], "values": {"mean_charges_e": {"Fe": 0.27, "Co": -0.25, "Zn": 0.13}, "mean_basin_volumes_Å3": {"Fe": 10.8, "Co": 11.9, "Zn": 11.2}}, "structure": {"cell": {"a": 4.003, "b": 5.676, "c": 12.017}, "sites": [["Fe", "2a", 0, 0, 0], ["Fe", "4i", 0, 0, 0.3362], ["Fe", "4j", 0.5, 0, 0.167], ["Co", "4h", 0, 0.2589, 0.5], ["Co", "8l", 0, 0.2453, 0.1701], ["Zn", "2d", 0.5, 0, 0.5]], "relaxed_in": "r²SCAN", "starting_structure": "a calculated one from the Alexandria database"}, "ground_state": {"method": "r²SCAN", "program": "our DFT code", "energy_above_hull_meV_per_atom": 7, "magnetic_order": "ferromagnetic"}, "run_times": {"this_property": ["Our DFT code, r²SCAN single point with Bader charges (12 atoms, 576 k-points, spin-polarised): 35 s on 16 vCPUs (AMD EPYC)."]}}